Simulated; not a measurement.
{"formula": "La2MgZn4Si3", "space_group": "P-4m2", "property": "electric field gradients and quadrupole couplings", "method": {"name": "r²SCAN", "program": "dft", "known_error": "In our tests on 74 crystals, 83 quadrupole couplings of various elements lay typically 10% from the measured ones, and within 25% four times in five, though small ones can be far off."}, "notes": ["The gradients are for atoms at rest. Vzz is the tensor's principal value of largest size. A coupling is the size of eQVzz/h, for the isotope's tabulated quadrupole moment Q (Stone, IAEA, INDC(NDS)-0833, 2021). A site's number counts its element's sites in the structure's order."], "caution": "Some of these results are doubtful; see the notes after them.", "structure": {"cell": {"a": 4.247, "c": 10.648}, "sites": [["La", "2g", 0, 0.5, 0.2601], ["Mg", "1a", 0, 0, 0], ["Zn", "1c", 0.5, 0.5, 0.5], ["Zn", "1d", 0, 0, 0.5], ["Zn", "2g", 0, 0.5, 0.8589], ["Si", "1b", 0.5, 0.5, 0], ["Si", "2g", 0, 0.5, 0.6308]], "relaxed_in": "r²SCAN", "starting_structure": "a calculated one from the Alexandria database"}, "values": {"sites": {"La": {"Vzz_1e21_V_per_m2": -7.26, "asymmetry": 0.92, "Vzz_axis": "at right angles to c", "isotope": "139La", "quadrupole_coupling_size_MHz": 36.1, "highest_NQR_line_MHz": 7.04}, "Mg": {"Vzz_1e21_V_per_m2": -2.31, "asymmetry": 0.0, "isotope": "25Mg", "quadrupole_coupling_size_MHz": 11.1, "highest_NQR_line_MHz": 3.34}, "Zn1": {"Vzz_1e21_V_per_m2": -2.97, "asymmetry": 0.0, "isotope": "67Zn", "quadrupole_coupling_size_MHz": 8.75, "highest_NQR_line_MHz": 2.63}, "Zn2": {"Vzz_1e21_V_per_m2": -3.28, "asymmetry": 0.0, "isotope": "67Zn", "quadrupole_coupling_size_MHz": 9.66, "highest_NQR_line_MHz": 2.9}, "Zn3": {"Vzz_1e21_V_per_m2": -1.88, "asymmetry": 0.98, "isotope": "67Zn", "quadrupole_coupling_size_MHz": 5.53, "highest_NQR_line_MHz": 1.47}, "Si1": {"Vzz_1e21_V_per_m2": -0.88, "asymmetry": 0.0}, "Si2": {"Vzz_1e21_V_per_m2": 1.5, "asymmetry": 0.08}}}, "ground_state": {"method": "r²SCAN", "program": "dft", "energy_above_hull_meV_per_atom": 66, "magnetic_order": "none"}, "notes_on_the_results": {"notes": ["At Mg, Zn1, Zn2, Zn3, Si1 and Si2, a coarser mesh of k-points may change the gradient by up to a quarter, or by 0.04 × 10²¹ V/m² where it is small.", "Where the asymmetry is near 1, Vzz's sign and axis say little."]}, "run_times": {"this_property": ["r²SCAN single point with electric field gradients (10 atoms, 2,000 k-points): 22 s on 16 vCPUs (AMD EPYC).", "r²SCAN single point with electric field gradients (10 atoms, 968 k-points): 42 s on 4 vCPUs (AMD EPYC).", "Together these used 8.7 vCPU-minutes."]}}